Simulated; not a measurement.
{"material": "amorphous Mg₀.₇In₀.₃O₁.₁₅ on Ge", "family": "amorphous insulators on silicon, germanium and other cubic channels", "design": {"channel": "Ge", "host": "Mg", "guest": "In", "share": 0.3, "nitrogen": 0}, "what": "one cell of amorphous Mg₀.₇In₀.₃O₁.₁₅", "formula": "In18Mg42O69", "method": "Quenched from the melt with the learned potential PET-MAD, which also gave the vibrations, and relaxed with its cell in r²SCAN (our DFT code). The gap with vibrations is from one snapshot, so its difference from the gap at rest is noisy. A gap is at Γ. It passes over one filled level for every 20 anions, and up to as many empty ones that are spread over fewer than ten atoms. The optical permittivity is from r²SCAN in VASP.", "check_against_measurements": {"summary": "This method failed its check, against internal photoemission from one group on 12 channels and photoemission from seven groups on silicon. Between channels, a change in the insulator's conduction edge over the channel's valence edge was 0.68 eV off (root mean square), where 0.5 was allowed and predicting no change gives 0.70. A change of insulator was 0.69 eV off for electrons, against 0.64, and 0.87 for holes, against 0.92. Without silica, both were about twice as far off as predicting no change. Against internal photoemission, the conduction edges of insulators other than silica lay 0.5 eV too low on silicon, on average, and 0.5 eV too high on germanium. Barriers for holes were 0.7 eV too high on average, and Al₂O₃'s and HfO₂'s on silicon 0.9 to 2.3 eV too high. Nine of the alloy channels weren't compared, SiGe among them. The channel's gap, which the barrier for electrons subtracts, is unchecked, as are the density, the permittivity and the bonds.", "properties": {}}, "caveats": ["By our own rule, a cell is partly crystallised if its cations' strongest Bragg peak is over half a perfect crystal's. Glassy ones have 0.15 to 0.4 of it, and some lie between.", "The hybrid's gaps of these glasses can miss those of real films by about 2 eV either way. Silica's is 9.9 eV against a measured 8.9 (Afanas'ev and Stesmans, 2000)."], "quench_ps": 14.1, "partly_crystallised": false, "density_g_cm3": 4.275, "optical_permittivity_zz": 3.365, "gap_ev": {"r2scan": 2.357, "hse06": 3.311, "dielectric_dependent_pbe0": 4.468, "dielectric_dependent_pbe0_with_vibrations": 4.16}, "cations": {"In": {"anions_around": 5.333, "median_bond_angstrom": 2.162}, "Mg": {"anions_around": 4.357, "median_bond_angstrom": 2.006}}, "largest_force_left_ev_angstrom": 0.026, "structure_from_learned_potential": {"lattice_angstrom": [[11.878, 0.0, 0.0], [0.0, 11.878, 0.0], [0.0, 0.0, 11.878]], "sites_fractional": [["O", 0.0378, 0.1521, 0.3885], ["Mg", 0.5803, 0.816, 0.4602], ["Mg", 0.4085, 0.5038, 0.7173], ["O", 0.6646, 0.7689, 0.8527], ["O", 0.6121, 0.418, 0.464], ["In", 0.0609, 0.7611, 0.4146], ["Mg", 0.1548, 0.9726, 0.9644], ["In", 0.4324, 0.1387, 0.295], ["O", 0.7032, 0.5086, 0.9201], ["O", 0.9659, 0.9054, 0.4579], ["Mg", 0.707, 0.0528, 0.8769], ["In", 0.9981, 0.4622, 0.5162], ["Mg", 0.7413, 0.3229, 0.419], ["O", 0.3852, 0.5406, 0.5484], ["O", 0.589, 0.3335, 0.026], ["O", 0.9152, 0.3662, 0.4002], ["O", 0.3784, 0.9779, 0.2639], ["Mg", 0.0997, 0.0156, 0.455], ["Mg", 0.2041, 0.919, 0.6912], ["O", 0.4199, 0.7866, 0.4801], ["In", 0.3559, 0.137, 0.5562], ["O", 0.9201, 0.4482, 0.683], ["O", 0.7476, 0.1577, 0.0107], ["O", 0.6039, 0.8586, 0.125], ["O", 0.5031, 0.6371, 0.7189], ["Mg", 0.6614, 0.0754, 0.3755], ["Mg", 0.4282, 0.3085, 0.0233], ["O", 0.7269, 0.57, 0.6667], ["Mg", 0.3243, 0.4053, 0.1965], ["Mg", 0.9345, 0.9689, 0.0632], ["O", 0.9467, 0.5007, 0.146], ["O", 0.4045, 0.5091, 0.3143], ["O", 0.3067, 0.2269, 0.402], ["Mg", 0.3675, 0.6475, 0.41], ["Mg", 0.1032, 0.465, 0.0795], ["O", 0.7959, 0.1657, 0.3825], ["Mg", 0.9126, 0.1323, 0.2721], ["O", 0.468, 0.0938, 0.6948], ["O", 0.1729, 0.8999, 0.3602], ["In", 0.1507, 0.2514, 0.2974], ["Mg", 0.9175, 0.2078, 0.4911], ["O", 0.1972, 0.6496, 0.4409], ["Mg", 0.7124, 0.3101, 0.9328], ["Mg", 0.4355, 0.8658, 0.1464], ["O", 0.5632, 0.0094, 0.9466], ["O", 0.2093, 0.5858, 0.1309], ["O", 0.0465, 0.4968, 0.9286], ["Mg", 0.6415, 0.6138, 0.8077], ["Mg", 0.5477, 0.8401, 0.941], ["Mg", 0.8824, 0.3771, 0.2319], ["O", 0.5893, 0.5988, 0.1697], ["In", 0.5721, 0.5531, 0.5696], ["Mg", 0.2073, 0.6126, 0.6139], ["In", 0.4035, 0.0439, 0.8678], ["O", 0.174, 0.1179, 0.1873], ["In", 0.8728, 0.5398, 0.9775], ["O", 0.8727, 0.3446, 0.9218], ["O", 0.9617, 0.2447, 0.1594], ["Mg", 0.7911, 0.1536, 0.6783], ["O", 0.1602, 0.4347, 0.565], ["O", 0.0378, 0.9194, 0.7367], ["O", 0.3608, 0.7499, 0.2564], ["O", 0.2595, 0.5017, 0.7652], ["Mg", 0.913, 0.9314, 0.6177], ["O", 0.0754, 0.89, 0.0871], ["Mg", 0.1538, 0.5883, 0.8476], ["O", 0.0269, 0.0982, 0.966], ["In", 0.7424, 0.3953, 0.6947], ["In", 0.0639, 0.1011, 0.7682], ["O", 0.2227, 0.0235, 0.8236], ["Mg", 0.1654, 0.5812, 0.2909], ["In", 0.6862, 0.0121, 0.1033], ["O", 0.3005, 0.9323, 0.0388], ["O", 0.2192, 0.0307, 0.57], ["Mg", 0.792, 0.7005, 0.4669], ["O", 0.9428, 0.6271, 0.4896], ["O", 0.9014, 0.6894, 0.8569], ["O", 0.5557, 0.4209, 0.7172], ["O", 0.1605, 0.7386, 0.9257], ["O", 0.6292, 0.656, 0.4378], ["O", 0.6945, 0.9266, 0.424], ["O", 0.1936, 0.4186, 0.3254], ["O", 0.8056, 0.9411, 0.967], ["O", 0.7837, 0.277, 0.5755], ["O", 0.4145, 0.4706, 0.0595], ["Mg", 0.691, 0.7303, 0.1796], ["Mg", 0.3136, 0.7979, 0.9279], ["O", 0.8254, 0.7861, 0.6187], ["Mg", 0.3317, 0.8665, 0.3764], ["Mg", 0.586, 0.0189, 0.6038], ["Mg", 0.5831, 0.4941, 0.039], ["O", 0.4348, 0.7423, 0.0192], ["O", 0.6869, 0.2382, 0.7846], ["O", 0.7123, 0.3746, 0.2548], ["Mg", 0.042, 0.7729, 0.8129], ["Mg", 0.1125, 0.2046, 0.0683], ["O", 0.2561, 0.767, 0.673], ["O", 0.8177, 0.6862, 0.0766], ["O", 0.5744, 0.8601, 0.6186], ["O", 0.0544, 0.6991, 0.2495], ["O", 0.8517, 0.9956, 0.2039], ["Mg", 0.1214, 0.7275, 0.0923], ["O", 0.8071, 0.7413, 0.306], ["Mg", 0.8993, 0.2094, 0.0104], ["Mg", 0.6147, 0.2669, 0.169], ["In", 0.8984, 0.6344, 0.6837], ["In", 0.5904, 0.5038, 0.3144], ["O", 0.4372, 0.2768, 0.1917], ["O", 0.5115, 0.0978, 0.4627], ["Mg", 0.8342, 0.901, 0.3414], ["O", 0.0718, 0.6461, 0.7088], ["In", 0.4261, 0.7869, 0.6662], ["O", 0.4012, 0.2206, 0.8886], ["In", 0.3928, 0.6234, 0.1383], ["In", 0.5017, 0.2595, 0.7502], ["Mg", 0.7973, 0.7805, 0.9447], ["In", 0.2072, 0.9527, 0.1958], ["O", 0.4169, 0.8719, 0.8252], ["O", 0.9433, 0.1046, 0.6299], ["O", 0.1949, 0.3339, 0.1129], ["O", 0.3545, 0.3016, 0.6291], ["O", 0.7265, 0.0103, 0.7109], ["In", 0.3114, 0.4015, 0.4654], ["O", 0.0984, 0.2684, 0.7754], ["Mg", 0.9057, 0.6506, 0.2111], ["O", 0.6031, 0.1129, 0.2276], ["Mg", 0.9934, 0.383, 0.8198], ["Mg", 0.7028, 0.8433, 0.7122], ["Mg", 0.2139, 0.3558, 0.704]]}, "structure_after_r2scan": {"lattice_angstrom": [[11.612, 0.186, -0.006], [0.186, 12.318, -0.177], [-0.006, -0.177, 11.387]], "sites_fractional": [["O", 0.018, 0.1348, 0.382], ["Mg", 0.5952, 0.7973, 0.45], ["Mg", 0.414, 0.5219, 0.829], ["O", 0.687, 0.7575, 0.8644], ["O", 0.5383, 0.3986, 0.4747], ["In", 0.0647, 0.772, 0.4065], ["Mg", 0.1458, 0.9737, 0.948], ["In", 0.4016, 0.1455, 0.264], ["O", 0.7325, 0.5114, 0.9103], ["O", 0.9581, 0.903, 0.4686], ["Mg", 0.7194, 0.0379, 0.8733], ["In", 0.0088, 0.4774, 0.5146], ["Mg", 0.6765, 0.3006, 0.4519], ["O", 0.378, 0.5661, 0.544], ["O", 0.6134, 0.336, 0.037], ["O", 0.956, 0.3487, 0.4117], ["O", 0.376, 0.9776, 0.2623], ["Mg", 0.0852, 0.0162, 0.464], ["Mg", 0.2403, 0.943, 0.6908], ["O", 0.4265, 0.7858, 0.4677], ["In", 0.3482, 0.1524, 0.5398], ["O", 0.9351, 0.4536, 0.6895], ["O", 0.7763, 0.1336, 0.0204], ["O", 0.5955, 0.8554, 0.1325], ["O", 0.4934, 0.6355, 0.7463], ["Mg", 0.6339, 0.079, 0.3685], ["Mg", 0.4385, 0.3317, 0.021], ["O", 0.7311, 0.5707, 0.6652], ["Mg", 0.3069, 0.368, 0.2204], ["Mg", 0.9249, 0.9908, 0.0584], ["O", 0.9022, 0.5027, 0.1821], ["O", 0.3818, 0.505, 0.2986], ["O", 0.2835, 0.2686, 0.3863], ["Mg", 0.3582, 0.6509, 0.3939], ["Mg", 0.1473, 0.4472, 0.0687], ["O", 0.768, 0.1689, 0.4008], ["Mg", 0.8814, 0.1292, 0.278], ["O", 0.4737, 0.0878, 0.6731], ["O", 0.169, 0.9081, 0.359], ["In", 0.1015, 0.2598, 0.2969], ["Mg", 0.9083, 0.2183, 0.4965], ["O", 0.1864, 0.6468, 0.4241], ["Mg", 0.7135, 0.2579, 0.938], ["Mg", 0.4221, 0.8615, 0.1412], ["O", 0.571, 0.9879, 0.9344], ["O", 0.2048, 0.5985, 0.0996], ["O", 0.0391, 0.4765, 0.9443], ["Mg", 0.6468, 0.6177, 0.814], ["Mg", 0.5695, 0.8286, 0.9579], ["Mg", 0.8677, 0.3763, 0.2626], ["O", 0.582, 0.5896, 0.1726], ["In", 0.5518, 0.5336, 0.5963], ["Mg", 0.2184, 0.6081, 0.6042], ["In", 0.4223, 0.0449, 0.8536], ["O", 0.2176, 0.1493, 0.1974], ["In", 0.882, 0.55, 0.0126], ["O", 0.8624, 0.3029, 0.8738], ["O", 0.9422, 0.2458, 0.1794], ["Mg", 0.7853, 0.1532, 0.6831], ["O", 0.1772, 0.445, 0.556], ["O", 0.0658, 0.9343, 0.7364], ["O", 0.359, 0.7445, 0.2439], ["O", 0.2571, 0.5136, 0.7861], ["Mg", 0.9132, 0.9326, 0.6363], ["O", 0.0693, 0.9112, 0.089], ["Mg", 0.1285, 0.5946, 0.8657], ["O", 0.0203, 0.0926, 0.9448], ["In", 0.7604, 0.4061, 0.7392], ["In", 0.0708, 0.1139, 0.7599], ["O", 0.2359, 0.0693, 0.8409], ["Mg", 0.1444, 0.5798, 0.2667], ["In", 0.6834, 0.9995, 0.1067], ["O", 0.2961, 0.9322, 0.0342], ["O", 0.2114, 0.0568, 0.5759], ["Mg", 0.7809, 0.6664, 0.4988], ["O", 0.9304, 0.611, 0.4396], ["O", 0.9367, 0.6737, 0.8942], ["O", 0.5648, 0.4185, 0.7456], ["O", 0.1638, 0.7536, 0.9109], ["O", 0.6167, 0.6203, 0.4529], ["O", 0.6645, 0.946, 0.4432], ["O", 0.1455, 0.4186, 0.2432], ["O", 0.8045, 0.9265, 0.9677], ["O", 0.7662, 0.2907, 0.6], ["O", 0.4502, 0.4952, 0.9907], ["Mg", 0.6702, 0.7251, 0.1925], ["Mg", 0.317, 0.8077, 0.9194], ["O", 0.8477, 0.7716, 0.6366], ["Mg", 0.3309, 0.8659, 0.3661], ["Mg", 0.6001, 0.9884, 0.6016], ["Mg", 0.6145, 0.4902, 0.0343], ["O", 0.4398, 0.7419, 0.0029], ["O", 0.6642, 0.1849, 0.7975], ["O", 0.6972, 0.3686, 0.2934], ["Mg", 0.1066, 0.7811, 0.7514], ["Mg", 0.2428, 0.2262, 0.9204], ["O", 0.2416, 0.7793, 0.6443], ["O", 0.8086, 0.692, 0.1044], ["O", 0.5866, 0.8324, 0.626], ["O", 0.0378, 0.7087, 0.2361], ["O", 0.836, 0.9879, 0.2184], ["Mg", 0.1124, 0.749, 0.0844], ["O", 0.7568, 0.7507, 0.3454], ["Mg", 0.9247, 0.212, 0.0111], ["Mg", 0.6171, 0.2652, 0.1838], ["In", 0.9008, 0.6289, 0.7209], ["In", 0.5715, 0.4962, 0.3217], ["O", 0.45, 0.2909, 0.193], ["O", 0.4906, 0.1427, 0.4321], ["Mg", 0.8138, 0.9009, 0.3645], ["O", 0.0745, 0.6366, 0.6943], ["In", 0.4237, 0.7694, 0.6529], ["O", 0.4144, 0.2193, 0.8899], ["In", 0.3903, 0.6159, 0.1164], ["In", 0.5088, 0.2554, 0.7374], ["Mg", 0.8212, 0.7738, 0.9649], ["In", 0.1981, 0.9842, 0.1937], ["O", 0.3776, 0.889, 0.7885], ["O", 0.9436, 0.1149, 0.6305], ["O", 0.2659, 0.3382, 0.0422], ["O", 0.3612, 0.3025, 0.6339], ["O", 0.7531, 0.9913, 0.7031], ["In", 0.3464, 0.4072, 0.4747], ["O", 0.1315, 0.2757, 0.7918], ["Mg", 0.8854, 0.6485, 0.259], ["O", 0.5903, 0.1114, 0.2093], ["Mg", 0.9998, 0.3732, 0.8226], ["Mg", 0.7179, 0.8329, 0.7241], ["Mg", 0.2241, 0.3789, 0.7039]]}, "run_times": ["r²SCAN and HSE06 on the channel's crystal in our DFT code (8 atoms): 44 s on 16 vCPUs (Intel Xeon).", "melt, quench and vibrations of the glass with PET-MAD, 6 runs (129 atoms): 2,327 to 3,607 s each on 4 vCPUs (AMD EPYC).", "r²SCAN relaxation of the glass in our DFT code, 6 runs (129 atoms): 152 to 751 s each on 16 vCPUs (Intel Xeon).", "levels of the glass in our DFT code, once with HSE06 and twice with dielectric-dependent PBE0, 6 runs (129 atoms): 602 to 876 s each on 16 vCPUs (Intel Xeon).", "melt and quench of the insulator on the channel with PET-MAD, 10 runs (261 atoms): 727 to 1,383 s each on 16 vCPUs (AMD EPYC, Intel Xeon).", "r²SCAN relaxation of the stack in our DFT code, 10 runs (261 atoms): 333 to 827 s each on 16 vCPUs (Intel Xeon)."]}